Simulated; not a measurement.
{"property": "capture of carriers at a defect's level", "host": "β-Ga₂O₃", "formula": "Ga2O3", "space_group": "C2/m", "defect": "F on a site of O next to Li on a site of Ga", "symbol": "F_O–Li_Ga", "level": "(+2/+1)", "lies_on": "site 1 of Ga's 2 kinds (4 O at a mean 1.84 Å in the crystal) and site 1 of O's 3 kinds (3 Ga at a mean 1.91 Å in the crystal)", "method": "Every value is calculated by DFT, and not measured, in our plane-wave PAW DFT code. Each is under its method's name: the screened hybrid HSE06; DD-r²SCAN, which is r²SCAN with a share of 1/ε∞ = 0.265 of unscreened exact exchange; the middle-range hybrid HISS; or plain r²SCAN, whose gap is too narrow. The cell has 170 sites, on r²SCAN's lattice, with one mean-value k-point and smooth cutoffs centred on 510 eV (HSE06 and HISS) and 570 eV (DD-r²SCAN and r²SCAN). Each charge's start came from a search of many sites, shapes and spins in r²SCAN and HSE06, on an earlier build. HSE06 relaxed those starts. To find two states that a downhill path joins, one charge's structure is then given the other charge and relaxed. Each method relaxed both states at those spins, and followed each along the line through the minima, with closed shells kept unpolarised. Lower electronic states were searched for at both minima's structures, and not at the other points. The points take a looser SCF tolerance than the default, which moved a test's energy by under 0.2 meV. Where the carrier leaves its orbital on the defect, the difference of the two curves is extended as a straight line. Levels have Kumagai and Oba's correction (Phys. Rev. B 89, 195205), and count from that method's own band edges. The ions beyond the cell are added, as a second vibration that a point charge displaces, to the relaxation energies, Huang–Rhys factors, light, barriers and cross-sections. Cross-sections follow Alkauskas, Yan and Van de Walle (Phys. Rev. B 90, 075202), on each method's anharmonic curves. All take HSE06's electron–phonon coupling with the bands within 26 meV of the edge, uncorrected for the cell's charge, and a point charge's Sommerfeld factor at HSE06's harmonic mean mass. That analysis is by our own code. There is no spin–orbit coupling, dispersion term, vibrational entropy or narrowing of the gap by vibrations.", "lab_check": {"result": "This kind missed most of the marks that were set before it was compared with measurements. Only its levels passed. The figures are HSE06's, mostly for Si, Ge and GaN, and no gate oxide or silicon nitride was checked.", "levels": "Passed in HSE06 and DD-r²SCAN, and missed in the other two. 55 of 57 were found, and missed by 0.13 eV on average (10% of the gap), and by up to 0.67. DD-r²SCAN's missed by 0.13, HISS's by 0.18 and r²SCAN's by 0.28. Differences within a host missed by 0.14 eV, which is 90% of their mean size, though those over 0.2 eV had the right sign in 93% of pairs. The only three in oxides (Ga₂O₃ and ZnO) were all about 0.4 eV too shallow (34 to 71% of their depth). HSE06's gaps of GaN and AlN are 8% too narrow, and the other hybrids' 5 to 16% too wide. Oxides' gaps may be further off.", "relaxation_energies": "Missed. 20 were too large by 0.17 eV on average (53% of the measured mean), as an offset and not a factor, and the other hybrids' were larger still. In GaN about 0.07 eV of that comes from how the measured ones are defined. Changes within a host were good to 28%, and those over 0.1 eV had the right sign in 96% of pairs. Ten phonon energies were 37% too low, largely as they leave out the ions beyond the cell.", "light": "Missed. All 16 energies were too low, by 0.45 eV on average (17%; DD-r²SCAN's missed by 12% and HISS's by 11%) and by up to 1.3 in ZnO, though changes over 0.2 eV within a host all had the right sign. Ten widths in GaN were within 11% on average, but their order was unreliable.", "cross_sections": "Missed badly. 30 of 44 got a value. The 16 that release under three times their relaxation energy were off by a median factor of 10, and by up to 10⁵. The other 14 were off by a median factor of about 6,000, and by up to 10¹⁰ or more, nearly all too low, as were all 7 at attractive centres.", "barriers": "Missed. The cross-sections' own had a value for only 11, which missed by 0.02 eV on average, or as much as their size. Of the 16 classical barriers on the curves, 8 were under 0.1 eV, and the rest were 0.12 to 2.3 eV. So a high barrier or a small cross-section here doesn't show that the real capture is slow."}, "known_error": "A random sample, of 69 levels of 25 defects, was repeated in HSE06 in a cell about twice as large, at one k-point. In gaps over 2 eV the levels moved by 0.3% of the gap on average, the relaxation energies by 1.5% of their mean and the barriers by 5% of theirs. In narrower gaps those were 1.3%, 7% and 27%, the last mostly in a few cases. Cross-sections typically moved under twofold, but at worst by over 10⁵ (in Ge). By the later, fuller set of those repeats, about one in nine distances between the minima, and one in seven Huang–Rhys factors, moved by 10% or more. Searching 26 crossings in all coordinates changed their barriers by about 20% of their mean, and lowered 5 by over 0.1 eV. In a small cell, VASP's HSE06 repeated 172 sums of the two relaxation energies to 0.3% of their mean in the wider gaps, and to 0.5% in the narrower. In one more it ended in another electronic state, and was 55% higher. A barrier that rests on an extended curve is rough. Searching 61 defects again, with three times the random moves, found a lower state at 7 of their 183 stable charges (4%).", "definitions": "Q is the mass-weighted distance along the straight line from the higher charge's minimum (x = 0) to the lower's (x = 1). A charge's relaxation energy is its energy at the other's structure above its own minimum. Its phonon energy is from the cell's curvature along Q about that minimum, and its Huang–Rhys factor counts the phonons in its relaxation. A barrier on the curves is the least classical energy at which the two states meet, with the carrier at its band's edge. Tunnelling or a crossing off the line can make a real activation energy far lower, and a repulsive centre's field adds to it. Marcus's is (released − λ)²/4λ, for the mean relaxation energy λ, where the two are within twofold. A capture is inverted if it releases more than the final charge's relaxation energy. Light's energies are vertical ones, between the level and that band's edge. They're given where they lie in the gap and both charges keep the carrier on the defect, and don't show that it glows. A width is at half height, for a Gaussian. It takes one vibration along the line for all those in the cell, and so is narrower than they would give wherever soft and stiff ones both take part. A cross-section is for direct capture by many phonons alone, into one final structure, and is the coefficient over √(3kT/m), with the density-of-states mass. It leaves out capture through excited or hydrogen-like states, other vibrations, Auger capture and light, so a real one can be far larger. The carrier is taken to be in its band, though many oxides trap holes by themselves. A host's atom between the sites, with an empty site beside it, has sometimes just swung aside by about 1 Å, with its bonds whole. A small v is a vacancy.", "notes_with_values_in_HSE06_unless_they_name_another_method": ["In this host HSE06 traps a hole with no defect, about 0.24 eV from its band's edge. So a defect binds one only by as much as its level is deeper than that.", "Some of these results are doubtful; see the notes after them."], "band_gap_eV": {"HSE06": 4.21, "DD-r²SCAN": 5.54, "HISS": 5.39, "r²SCAN": 3.02}, "level_above_valence_band_eV": {"HSE06": 0.12, "DD-r²SCAN": 0.79, "HISS": 0.58}, "distance_between_the_minima_u½Å": {"HSE06": 2.4, "DD-r²SCAN": 2.72, "HISS": 2.87}, "longest_move_of_an_atom_Å": {"HSE06": 0.25, "DD-r²SCAN": 0.22, "HISS": 0.2}, "part_of_each_relaxation_energy_from_ions_beyond_the_cell_eV": 0.3, "states": [{"charge": 2, "net_spin_μB": 3, "structure_in_HSE06": "One F lies on a 3-fold site of O, with 1 Li at 1.87 Å, 2 Ga at 2.04 Å and 1 O at 2.58 Å. One Li lies on a 4-fold site of Ga, with 3 O at 1.83 to 1.93 Å and 1 F at 1.87 Å. Those two atoms are 1.87 Å apart.", "relaxation_is_a_rough_one_from_an_extended_curve_in": "HSE06, DD-r²SCAN and HISS", "relaxation_energy_eV": {"HSE06": 1.07, "DD-r²SCAN": 1.16, "HISS": 1.28}, "phonon_energy_meV": {"HSE06": 35, "DD-r²SCAN": 33, "HISS": 32}, "Huang_Rhys_factor": {"HSE06": 26.0, "DD-r²SCAN": 30.0, "HISS": 35.0}}, {"charge": 1, "net_spin_μB": 2, "structure_in_HSE06": "One F lies on a 3-fold site of O, with 1 Li at 1.87 Å, 2 Ga at 2.04 Å and 1 O at 2.58 Å. One Li lies on a 4-fold site of Ga, with 3 O at 1.83 to 1.93 Å and 1 F at 1.87 Å. Those two atoms are 1.87 Å apart.", "relaxation_energy_eV": {"HSE06": 1.43, "DD-r²SCAN": 1.48, "HISS": 1.56}, "phonon_energy_meV": {"HSE06": 38, "DD-r²SCAN": 38, "HISS": 38}, "Huang_Rhys_factor": {"HSE06": 33.0, "DD-r²SCAN": 35.0, "HISS": 37.0}}], "electron_capture": {"reaction": "F_O–Li_Ga(+2) + e⁻ → F_O–Li_Ga(+1)", "centre": "attractive", "energy_released_eV": {"HSE06": 4.09, "DD-r²SCAN": 4.75, "HISS": 4.82}, "barrier_rests_on_an_extended_curve_in": "HSE06, DD-r²SCAN and HISS", "Marcus's_barrier_eV": {"HSE06": 1.62, "DD-r²SCAN": 2.23, "HISS": 2.03}, "emitted_light_eV": {"HSE06": 2.66, "DD-r²SCAN": 3.27, "HISS": 3.26}, "its_width_at_0_K_eV": {"HSE06": 0.68, "DD-r²SCAN": 0.62, "HISS": 0.62}, "doubts_on_the_cross_section": "The coupling along the line is very weak, as it is where symmetry forbids it, so other vibrations, or a band just past the edge, may carry the capture. An attractive centre often captures much faster through its hydrogen-like states.", "direct_multiphonon_cross_section_at_300_K_cm²": {"HSE06": "under 1e-24", "DD-r²SCAN": "under 1e-24", "HISS": "under 1e-24"}, "in_HSE06": {"coupling_eV_per_u½Å": 0.0023, "coupling_taken_at": "F_O–Li_Ga(+2)", "Sommerfeld_factor_at_300_K": 15.0}}, "hole_capture": {"reaction": "F_O–Li_Ga(+1) + h⁺ → F_O–Li_Ga(+2)", "centre": "repulsive", "energy_released_eV": {"HSE06": 0.12, "DD-r²SCAN": 0.79, "HISS": 0.58}, "barrier_rests_on_an_extended_curve_in": "HSE06 and DD-r²SCAN", "barrier_on_the_curves_eV": {"DD-r²SCAN": 0.04}, "Marcus's_barrier_eV": {"HSE06": 0.26, "DD-r²SCAN": 0.05, "HISS": 0.13}, "absorbed_light_that_frees_the_carrier_eV": {"HSE06": 1.55, "DD-r²SCAN": 2.27, "HISS": 2.13}, "doubts_on_the_cross_section": "A point charge overstates the repulsion of so heavy or weakly screened a carrier.", "direct_multiphonon_cross_section_at_300_K_cm²": {"HSE06": 6.3e-23, "DD-r²SCAN": 1.3e-19, "HISS": 7.3e-21}, "its_range_among_the_hybrids_in_decades": 3.3, "in_HSE06": {"coupling_eV_per_u½Å": 0.033, "coupling_taken_at": "F_O–Li_Ga(+2)", "Sommerfeld_factor_at_300_K": 1.4e-05, "coefficient_at_300_K_cm³_per_s": 3.8e-16, "cross_section_cm²": {"150 K": "under 1e-24", "450 K": 2.5e-21}, "its_activation_energy_near_300_K_eV": 0.26}}, "agreement_between_methods": {"the_level_lies": {"in the gap's lower half": "HSE06, DD-r²SCAN and HISS"}, "the_lower_barrier_on_the_curves_is": {"the hole's": "HSE06, DD-r²SCAN and HISS"}, "the_electron's_capture_is": {"inverted": "HSE06, DD-r²SCAN and HISS"}, "the_hole's_capture_is": {"not inverted": "HSE06, DD-r²SCAN and HISS"}, "range_of_λ_among_the_hybrids_as_percent_of_its_mean": 13}, "atoms_in_HSE06": {"orbital_that_takes_the_carrier": "By Löwdin's projections at x = 0.5 and one k-point, which can make like atoms differ, it has 39% on O5 (mostly p) and 36% on O4 (mostly p), and 91% on the half of the atoms that is furthest from the defect.", "bonds_and_near_distances_that_change_most_Å_from_+2_to_+1": ["O4–O5 2.32 → 2.82", "O5–Ga8 2.048 → 1.929", "Ga3–O4 2.047 → 1.931", "Ga4–O5 1.916 → 1.838", "Ga6–O5 1.912 → 1.835", "O4–Ga5 1.907 → 1.834", "Ga7–O4 1.898 → 1.829"], "columns": "atom | place at x = 0, in Å from the defect's middle | move to x = 1, in Å | moments at x = 0 and 1, in μB | Bader charges likewise", "nearest_atoms": ["F1 | 0.15 0.00 0.93 | -0.01 0.01 0.00 | 0.00 0.00 | -0.82 -0.82", "Li1 | -0.15 0.00 -0.93 | 0.01 0.00 0.00 | 0.01 0.01 | 0.90 0.90", "O2 | -1.28 1.53 -1.24 | 0.01 0.00 0.01 | 0.78 0.78 | -0.82 -0.82", "O3 | -1.29 -1.52 -1.25 | 0.02 -0.01 0.00 | 0.78 0.78 | -0.82 -0.82", "Ga1 | -0.20 -1.58 2.17 | 0.00 0.00 0.00 | 0.00 0.00 | 2.08 2.07", "Ga2 | -0.19 1.58 2.17 | 0.00 0.00 0.01 | 0.00 0.00 | 2.07 2.07", "Ga3 | 2.88 -3.04 -1.51 | 0.08 0.00 0.03 | 0.00 0.00 | 2.05 2.05", "Ga4 | 4.42 -1.49 -4.17 | 0.05 -0.04 -0.02 | 0.01 0.00 | 1.98 1.98", "O4 | 4.92 -3.04 -1.38 | -0.07 0.00 0.24 | 0.43 0.00 | -1.06 -1.34", "Ga5 | 5.87 -1.47 -0.88 | -0.04 -0.04 0.02 | 0.01 0.00 | 1.98 1.98", "Ga6 | 4.40 -4.61 -4.16 | 0.05 0.05 -0.01 | 0.01 0.00 | 1.98 1.98", "O5 | 5.39 -3.06 -3.66 | 0.06 0.00 -0.23 | 0.47 0.00 | -1.03 -1.34", "Ga7 | 5.88 -4.60 -0.87 | -0.05 0.04 0.02 | 0.01 0.00 | 1.98 1.98", "Ga8 | 7.43 -3.04 -3.52 | -0.08 0.00 -0.03 | 0.00 0.00 | 2.05 2.05"]}, "curves_in_HSE06": {"columns": "x | Q in u½Å | the cell's energy in eV above its own minimum, of F_O–Li_Ga(+2) | of F_O–Li_Ga(+1). Brackets mark a point that the curve leaves out, as one charge's electrons are changing their state there or before it, and a dash one that wasn't obtained.", "points": ["-1.37 | -3.30 | 2.651 | –", "-1.08 | -2.60 | 1.452 | –", "-0.76 | -1.84 | 0.642 | –", "-0.43 | -1.03 | 0.182 | (1.894)", "0.00 | 0.00 | 0.000 | 1.131", "0.25 | 0.60 | 0.049 | 0.616", "0.50 | 1.20 | 0.178 | 0.266", "0.75 | 1.80 | (0.333) | 0.065", "1.00 | 2.40 | (0.394) | 0.000", "1.36 | 3.28 | (0.521) | 0.131", "1.79 | 4.29 | (0.952) | 0.587", "2.23 | 5.36 | – | 1.386", "2.71 | 6.51 | – | 2.585"]}, "host_crystal": {"primitive_cell_Å": ["0.0000 3.0398 0.0000", "-1.3888 0.0000 5.6410", "6.1283 -1.5199 0.0022"], "supercell_matrix": [[-2, -2, -1], [-4, 1, 0], [1, -1, -2]], "nearest_image_Å": 12.6, "means_over_directions_in_r²SCAN": {"optical_permittivity": 3.78, "static_permittivity": 11.0, "mean_longitudinal_optical_phonon_meV": 80}, "masses_of_one_band_and_valley_in_HSE06": {"electron": {"density_of_states": 0.27, "harmonic_mean": 0.27}, "hole": {"density_of_states": 3.7, "harmonic_mean": 3.6}}}, "notes_on_the_results": {"notes_with_values_in_HSE06_unless_they_name_another_method": ["This F_O–Li_Ga(+2) lies 0.19 eV above the lowest that was found at that charge, which lies on site 1 of Ga's 2 kinds (4 O at a mean 1.84 Å in the crystal) and site 2 of O's 3 kinds (4 Ga at a mean 2.01 Å in the crystal). The level between the two charges' lowest states, which needs a change of site, is at 0.31 eV from the valence band's edge.", "In r²SCAN a carrier spread over the cell on relaxing, so there are no values."]}, "run_times": ["HSE06 relaxation and search for lower electronic states in our DFT code, 4 runs (170 atoms): 28 to 51 s each on one H100.", "HSE06 in our DFT code: both charges' relaxations, the points of both curves, and the searches for lower electronic states (170 atoms): 242 s on one H100.", "HSE06 relaxation of the perfect supercell, and band edges in the primitive cell, in our DFT code (170 atoms): 19 s on one H200.", "HSE06 electron–phonon couplings with the band edges in our DFT code (170 atoms): 120 s on one H100.", "DD-r²SCAN in our DFT code: both charges' relaxations, the points of both curves, and the searches for lower electronic states (170 atoms): 410 s on one H100.", "DD-r²SCAN relaxation of the perfect supercell, and band edges in the primitive cell, in our DFT code (170 atoms): 23 s on one H200.", "HISS in our DFT code: both charges' relaxations, the points of both curves, and the searches for lower electronic states (170 atoms): 367 s on one H100.", "HISS relaxation of the perfect supercell, and band edges in the primitive cell, in our DFT code (170 atoms): 51 s on one H200.", "r²SCAN in our DFT code: both charges' relaxations, the points of both curves, and the searches for lower electronic states (170 atoms): 938 s on 32 vCPUs (Intel Xeon 6975P-C).", "r²SCAN relaxation of the perfect supercell, and band edges in the primitive cell, in our DFT code (170 atoms): 30 s on 32 vCPUs (AMD EPYC)."]}